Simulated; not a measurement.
{"formula": "PrMn6Sn6", "space_group": "Immm", "property": "electric field gradients and quadrupole couplings", "method": {"name": "r²SCAN", "program": "our DFT code", "known_error": "In our tests on 74 crystals, none a known magnet or with a U, 83 quadrupole couplings lay typically 10% from the measured ones, but small ones can be far off, and in four salts with nearly degenerate d orbitals Fe's Mössbauer splittings were mostly 1.6 to 3 times too large."}, "notes": ["The gradients are for atoms at rest. Vzz is the tensor's principal value of largest size. A coupling is the size of eQVzz/h, for the isotope's tabulated quadrupole moment Q (Stone, IAEA, INDC(NDS)-0833, 2021). A site's number counts its element's sites in the structure's order.", "Spin–orbit coupling is left out, which can move the gradients at and beside Sn. In our tests it moved some heavy elements' by next to nothing, and Bi's in Bi₂Se₃ by over half.", "The gradients are those of the magnetic state, whose order, uneven filling of the orbitals or slight distortion can give a site a gradient or an asymmetry that the structure's symmetry forbids. Where it makes a site's atoms differ, the largest is given. An NQR line leaves out the hyperfine field of that order, which would split it.", "In our tests on five metals of lanthanides with 4f in the core, each relaxed in both codes, our DFT code's and VASP's gradients at atoms other than the lanthanide and Pt differed by up to a quarter, and small ones and their asymmetries by more.", "Any hyperfine field from the 4f moments of Pr is left out.", "The remaining notes are on the crystal's structure and ground state.", "Pr is calculated as trivalent, with its 4f electrons held in the core, so their moment and levels are left out. Its PAW file is pslibrary's, regenerated with an added f projector that was set by agreement with VASP.", "A non-collinear magnetic order, of which none was calculated, may be lower.", "The ground state's values with spin–orbit coupling are our DFT code's without it, plus the changes that VASP finds in r²SCAN, since our DFT code can't add it with our PAW files that hold 4f electrons in the core.", "r²SCAN can give a metal moments that are too large, or that the real one lacks, and can choose the wrong order.", "r²SCAN's large moments on Mn made several metals' volumes over 5% too large in our tests."], "caution": "Some of these results are doubtful; see the notes after them.", "values": {"sites": {"Pr1": {"Vzz_1e21_V_per_m2": null}, "Pr2": {"Vzz_1e21_V_per_m2": null}, "Mn1": {"Vzz_1e21_V_per_m2": -2.28, "asymmetry": 0.84, "Vzz_axis": "along c", "isotope": "55Mn", "quadrupole_coupling_size_MHz": 18.2, "highest_NQR_line_MHz": 4.93}, "Mn2": {"Vzz_1e21_V_per_m2": -2.0, "asymmetry": 0.94, "Vzz_axis": "at 52° to its shortest bond (to Sn)", "isotope": "55Mn", "quadrupole_coupling_size_MHz": 16.0, "highest_NQR_line_MHz": 4.27}, "Mn3": {"Vzz_1e21_V_per_m2": -2.07, "asymmetry": 0.76, "Vzz_axis": "at 43° to its shortest bond (to Sn)", "isotope": "55Mn", "quadrupole_coupling_size_MHz": 16.6, "highest_NQR_line_MHz": 4.56}, "Mn4": {"Vzz_1e21_V_per_m2": -2.58, "asymmetry": 0.3, "Vzz_axis": "at 49° to its shortest bond (to Sn)", "isotope": "55Mn", "quadrupole_coupling_size_MHz": 20.6, "highest_NQR_line_MHz": 6.06}, "Sn1": {"Vzz_1e21_V_per_m2": -6.46, "asymmetry": 0.46}, "Sn2": {"Vzz_1e21_V_per_m2": -8.71, "asymmetry": 0.39}, "Sn3": {"Vzz_1e21_V_per_m2": 17.5, "asymmetry": 0.39}, "Sn4": {"Vzz_1e21_V_per_m2": -17.2, "asymmetry": 0.02}, "Sn5": {"Vzz_1e21_V_per_m2": -10.2, "asymmetry": 0.2}, "Sn6": {"Vzz_1e21_V_per_m2": -15.9, "asymmetry": 0.83}, "Sn7": {"Vzz_1e21_V_per_m2": -20.2, "asymmetry": 0.43}, "Sn8": {"Vzz_1e21_V_per_m2": -5.35, "asymmetry": 0.29}}}, "structure": {"cell": {"a": 5.781, "b": 9.138, "c": 29.627}, "sites": [["Pr", "2a", 0, 0, 0], ["Pr", "4j", 0.5, 0, 0.169], ["Mn", "4h", 0, 0.2539, 0.5], ["Mn", "8k", 0.25, 0.25, 0.25], ["Mn", "8l", 0, 0.2526, 0.166], ["Mn", "16o", 0.2509, 0.2477, 0.0835], ["Sn", "4g", 0, 0.3394, 0], ["Sn", "4i", 0, 0, 0.1121], ["Sn", "4i", 0, 0, 0.2238], ["Sn", "4i", 0, 0, 0.4459], ["Sn", "4j", 0.5, 0, 0.0559], ["Sn", "4j", 0.5, 0, 0.2793], ["Sn", "4j", 0.5, 0, 0.3935], ["Sn", "8l", 0, 0.1575, 0.3311]], "relaxed_in": "r²SCAN", "starting_structure": "a calculated one from the Materials Project"}, "ground_state": {"method": "r²SCAN", "program": "our DFT code", "energy_above_hull_meV_per_atom": 14, "magnetic_order_without_4f_moments": "ferrimagnetic", "kind_of_order_is_decided_in_this_method": false}, "notes_on_the_results": {"notes": ["In 10²¹ V/m², Vzz comes out as −2.59 (asymmetry 0.67) at Pr1 and −0.75 (asymmetry 0.55) at Pr2. That isn't given as a value, since the 4f electrons are frozen as a round shell, which leaves out their own gradient.", "By Löwdin's projections, Mn1's d orbitals hold 5.71 electrons, and dxy + dx²−y² − (dxz + dyz)/2 − dz² is −0.06, with z along the axis of Vzz; Mn3's d orbitals hold 5.61 electrons, and dxy + dx²−y² − (dxz + dyz)/2 − dz² is −0.04, with z along the axis of Vzz; Mn4's d orbitals hold 5.65 electrons, and dxy + dx²−y² − (dxz + dyz)/2 − dz² is −0.07, with z along the axis of Vzz. These counts move charge from anions to cations, so they compare only between sites with like neighbours, and to about 0.03 electron. A positive imbalance makes Vzz more positive, but uneven p orbitals, which aren't counted, often outweigh it.", "At Sn1, Sn2, Sn3, Sn4, Sn5, Sn6, Sn7 and Sn8, a coarser mesh of k-points may change the gradient by up to a quarter, or by 0.04 × 10²¹ V/m² where it is small.", "Where the asymmetry is near 1, Vzz's sign and axis say little.", "The remaining notes are on the crystal's structure and ground state.", "The magnetic order is undecided, since the lowest states are too close to rank with confidence."]}, "run_times": {"this_property": ["Our DFT code, r²SCAN single point with electric field gradients, 2 runs (39 atoms, spin-polarised): 91 s (80 k-points) and 14 min (200 k-points) on 16 vCPUs.", "Our DFT code, r²SCAN single point (39 atoms, 120 k-points, spin-polarised): 11 min on 16 vCPUs (Intel Xeon).", "Together these used 7.0 vCPU-hours."]}}